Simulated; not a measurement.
{"formula": "Sc1.5Ti1.5InN", "space_group": "Pm-3m", "property": "random alloy", "of": {"alloy": "(Sc1-xTix)3InN", "x": 0.5}, "method": {"name": "r²SCAN on a special quasirandom cell of 50 atoms, at 0 K and without the entropy of mixing", "program": "The DFT code, and icet 4.0 for the arrangement", "known_error": "We have no test on such alloys, and in our tests on eight alloys of two metals, the mixing energy missed the measured or fitted one by 17 meV per atom on average, and by 48 in Cu–Au."}, "notes": ["In our tests on metals, r²SCAN made strong magnets' moments 14% too large on average, and gave moments to many that have no magnetic order, which can also shift a mixing energy.", "Without a U, r²SCAN's gap in a compound with moments on an open d shell can be several times too narrow, or missing.", "The distances are means over each shared site's 2 nearest atoms."], "values": {"mixing_energy_meV_per_atom": 31.7, "interaction_parameter_eV_per_shared_site": 0.211, "formation_energy_eV_per_atom": -1.092, "net_spin_moment_μB_per_atom": null, "mean_sizes_of_spin_moments_in_atomic_spheres_μB": {"Ti": 0.46}, "density_g_per_cm3": 5.51, "volume_Å3_per_atom": 16.17, "volume_above_vegards_law_percent": 0.0, "mean_nearest_neighbour_distances_Å": {"Sc–N": 2.19, "Ti–N": 2.13}}, "structure": {"cell": {"a": 4.324}, "sites": [[{"Sc": 0.5, "Ti": 0.5}, "3c", 0, 0.5, 0.5], ["In", "1a", 0, 0, 0], ["N", "1b", 0.5, 0.5, 0.5]], "relaxed_in": "r²SCAN", "starting_structure": "one between the relaxed Sc3InN and Ti3InN, both begun in the structure of Sc3InN, which is a measured one from the Crystallography Open Database"}, "ground_state": {"method": "r²SCAN", "program": "dft", "energy_above_hull_meV_per_atom": 49}, "notes_on_the_results": {"notes": ["Among measured and predicted phases the hull is of Ti2N (P4_2/mnm), ScIn (P4/mmm) and Sc3InN (Pm-3m), and lies 17 meV per atom below the end members in this structure, from which the mixing energy is taken.", "The mixing energy takes the end members on the cell's own k-points, and would be 31.8 meV per atom with them on their usual meshes. In our tests on small cells of metals, the k-points left errors of up to 4 meV per atom in the mixing energy.", "The cell's spins were started in the antiferromagnetic order that was found for Ti3InN. No other start was tried, so a lower state may exist, and a real alloy's spins may be disordered. The mixing energy is taken from each end member's own lowest state, which for Sc3InN has no moments.", "Of its spins, 2 of the 15 on Ti ended reversed.", "The cell's net moment of 0.01 μB per atom doesn't count as a value, since it depends on how this one arrangement shares the atoms between the two directions of spin.", "The structure is the supercell's average, in Sc3InN's symmetry, and the atoms lie up to 0.15 Å from its sites. A learned potential took the relaxation's first steps, and DFT finished it.", "The formation energy is relative to hcp Sc (ferromagnetic in r²SCAN, unlike the real metal; the moments lower that metal by about 40 meV per Sc atom), ω-Ti (lower in r²SCAN than its usual form), tetragonal In and N₂ molecules."]}, "run_times": {"this_property": ["r²SCAN single point, 5 runs (5 atoms): from 4 s (500 k-points, spin-polarised, light settings) to 5 s (500 k-points, light settings) on 4 vCPUs, summing to 22 s.", "r²SCAN relaxation (5 atoms, 500 k-points, 4 steps): 6 s on 4 vCPUs (Intel Xeon 6975P-C).", "r²SCAN single point with band energies (5 atoms, 500 k-points, bands at 118 k-points): 6 s on 4 vCPUs (AMD EPYC 9R45).", "The learned potential PET-MAD, first guess at the structure, which DFT may not use (5 atoms): 13 s on 4 vCPUs (AMD EPYC).", "r²SCAN single point, 13 runs: from 6 s (5 atoms, 432 k-points, spin-polarised, light settings) to 2.9 min (10 atoms, 600 k-points, spin-polarised) on 4 vCPUs (Intel Xeon), summing to 6.0 min.", "r²SCAN single point, 4 runs: from 18 s (10 atoms, 864 k-points, spin-polarised) to 15 min (50 atoms, 120 k-points, spin-polarised) on 16 vCPUs (Intel Xeon), summing to 16 min.", "r²SCAN relaxation, 2 runs (5 atoms, 500 k-points, spin-polarised, 4 steps): 18 to 20 s each on 4 vCPUs (Intel Xeon).", "r²SCAN relaxation, 3 runs (spin-polarised): from 25 s (10 atoms, 294 k-points, 6 steps) to 8.6 min (50 atoms, 60 k-points, 5 steps) on 16 vCPUs (Intel Xeon), summing to 9.4 min.", "r²SCAN single point with band energies (10 atoms, 864 k-points, bands at 158 k-points, spin-polarised): 52 s on 16 vCPUs (Intel Xeon).", "The learned potential PET-OMat, relaxations of the shaken end members, with the choice of their supercell (50 atoms): 27 s on 4 vCPUs (AMD EPYC).", "icet and the learned potential PET-OMat, search for a special quasirandom structure, and its relaxation to start DFT from (50 atoms): 25 s on 4 vCPUs (AMD EPYC).", "Together these used 7.7 vCPU-hours.", "Its runs, timed or not, include those on its pure end members."]}}